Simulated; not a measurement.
{"material": "amorphous Ge₂₂Se₄₀Te₃₈", "family": "selector and phase-change alloys", "design": {"base": "Ge", "second": "Te", "second_percent": 38, "third": "Se", "third_percent": 40, "fourth": null, "fourth_percent": 0}, "nominal_atomic_percent": {"Ge": 22.0, "Se": 40.0, "Te": 38.0}, "method": "One cell of this glass, which learned potentials quenched from the melt and DFT then relaxed. One cell's values scatter about the glass's. The melts were cooled under a load, which was chosen to bring six trial glasses near their measured densities. So fast a quench leaves more disorder than a real glass has, and the composition may really crystallise or unmix. VASP then calculated the cells in r²SCAN+rVV10 at one k-point, without spin. A cell counts as relaxed if no force is over 0.15 eV/Å. A learned potential proposes how the ions follow a strain or a field, and directions in which it slides are pinned. That can leave one cell's modulus a fifth too high. The moduli are Voigt's averages, an upper bound. Neighbours are counted within 0.4 Å of the sum of their covalent radii but not across four-membered rings, and their means are over the atoms. The mean bond length averages each kind of bond's median. The formation energy is from the elements' crystals and molecules, whose runs had their own cutoff and k-meshes, with no correction. The electrons' responses are plain r²SCAN's. The spectrum is of independent electrons on a finer mesh, with the empty bands raised by HSE06's shift. Tauc's line is fitted where α is 100,000 to 400,000 per cm. The index is at 1550 nm, from that spectrum alone. The index leaves out the defects' absorption, below the Tauc gap or under 0.25 eV in r²SCAN. A nearly gapless cell's index can be a fifth from the others'.", "check_against_measurements": {"summary": "Against measurements on chalcogenide films and glasses, this method's mean error, and its root-mean-square error in a change, were: density 3% low and 4% (32 cases, and 1 with no value); Young's modulus 14% low and 20% (32 cases); index 7% high and 11% (18 cases); dielectric constant κ 4% high and 24% (8 cases, and 2 with no value); Tauc gap 22% low and 29% (27 cases). Over amorphous materials of all sorts, they were 1% high and 2% for 50 bond lengths, and 1% high and 13% for 53 coordination numbers. Between like materials the Tauc gap did no better than predicting no change. There were too few cases to judge dielectric constant κ. No formation energy or thermal conductivity was compared.", "properties": {"density": {"bar": "met", "least_change_taken_as_resolved": "10%"}, "Young's modulus": {"bar": "missed, with an error in a change of 20%, against a bar of 13% and 44% for predicting no change", "least_change_taken_as_resolved": "22%"}, "refractive index": {"bar": "missed, with an error in a change of 11%, against a bar of 3.5% and 22% for predicting no change", "least_change_taken_as_resolved": "13%"}, "mean bond length": {"bar": "missed, with an error in a change of 2.7% among films, against a bar of 2% and 22% for predicting no change", "least_change_taken_as_resolved": "4%"}, "mean coordination number": {"bar": "missed, with an error in a change of 13% (15% among films), against a bar of 10% and 69% for predicting no change", "least_change_taken_as_resolved": "17%"}}, "failed": {"Tauc gap, between like materials": "an error in a change of 29%, against a bar of 9% and 24% for predicting no change"}}, "atoms_in_the_cell": {"Ge": 22, "Se": 40, "Te": 38}, "density_g_per_cm3": 4.656, "youngs_modulus_gpa": 15.085, "mean_coordination": 2.46, "mean_bond_length_angstrom": 2.511, "formation_energy_ev_per_atom": -0.068, "refractive_index": 2.986, "tauc_gap_ev": 1.239, "bulk_modulus_gpa": 12.945, "shear_modulus_gpa": 5.776, "hse06_gap_between_levels_at_gamma_ev": 1.359, "failures": ["It gave no response to a field. The electrons didn't reach self-consistency."], "structure_from_the_learned_potential": {"cubic_cell_side_angstrom": 14.975, "positions_angstrom": {"Ge": [[11.746, 10.624, 5.214], [2.622, 14.594, 8.326], [13.686, 4.765, 7.839], [0.369, 5.262, 4.469], [14.112, 5.366, 14.011], [12.764, 5.093, 11.412], [5.517, 1.567, 7.901], [0.368, 11.007, 11.112], [9.788, 11.982, 3.193], [11.118, 3.085, 13.844], [12.993, 11.878, 11.134], [10.815, 12.182, 14.38], [14.555, 11.293, 14.471], [12.606, 2.523, 5.27], [2.527, 11.653, 6.332], [3.756, 9.099, 4.248], [9.079, 0.079, 13.706], [10.741, 11.354, 9.117], [5.643, 0.41, 14.728], [7.538, 3.282, 13.422], [14.964, 1.088, 7.486], [5.348, 4.527, 8.524]], "Se": [[3.07, 7.29, 2.845], [14.897, 2.957, 4.771], [11.305, 0.753, 14.177], [8.203, 1.48, 12.015], [8.474, 12.076, 9.083], [5.315, 14.316, 12.704], [13.96, 6.217, 2.79], [4.121, 14.596, 1.417], [9.253, 12.874, 12.758], [10.503, 9.691, 3.377], [11.671, 3.879, 6.993], [3.725, 12.501, 8.191], [2.029, 0.677, 6.286], [12.69, 6.3, 9.409], [9.231, 3.964, 14.952], [2.895, 9.294, 6.448], [11.049, 3.493, 11.483], [4.565, 3.36, 6.622], [6.115, 8.762, 4.327], [7.423, 12.281, 3.315], [12.512, 6.809, 13.02], [1.279, 12.839, 0.126], [12.827, 3.843, 0.356], [0.43, 14.431, 9.231], [14.898, 4.238, 12.057], [7.758, 14.815, 0.705], [12.09, 13.299, 9.446], [0.567, 9.622, 9.171], [10.868, 12.846, 5.141], [13.041, 0.393, 6.277], [3.594, 4.706, 10.141], [0.153, 9.562, 12.963], [11.37, 10.15, 11.099], [6.979, 2.932, 9.214], [6.312, 6.65, 8.149], [10.804, 13.356, 1.495], [13.001, 12.932, 13.372], [5.492, 2.79, 14.57], [0.027, 3.059, 8.857], [4.031, 0.934, 9.666]], "Te": [[12.061, 6.726, 4.49], [6.466, 5.7, 1.044], [2.725, 10.891, 2.664], [13.164, 10.17, 1.393], [5.447, 11.897, 14.039], [9.82, 5.232, 3.731], [2.962, 5.11, 4.119], [3.597, 7.26, 10.291], [14.044, 0.907, 1.484], [0.802, 7.345, 10.3], [6.374, 14.664, 6.385], [3.118, 5.65, 14.144], [7.022, 2.295, 2.967], [4.061, 8.116, 13.348], [14.276, 10.271, 4.663], [7.397, 9.778, 9.202], [9.116, 7.409, 5.526], [11.115, 9.644, 14.566], [5.224, 9.328, 0.705], [3.695, 12.844, 4.326], [14.938, 12.088, 6.668], [1.286, 2.455, 0.685], [11.005, 2.371, 3.286], [6.443, 4.95, 3.756], [7.736, 9.173, 11.92], [8.388, 1.228, 5.061], [9.077, 6.79, 11.784], [0.08, 6.611, 6.67], [7.094, 10.829, 5.397], [3.259, 1.852, 2.415], [0.889, 6.644, 0.439], [6.753, 5.308, 12.017], [0.281, 13.658, 2.378], [8.665, 5.699, 7.598], [11.346, 9.461, 7.485], [2.194, 12.768, 11.714], [4.41, 11.075, 11.616], [7.748, 8.081, 0.705]]}}, "structure_relaxed_by_dft": {"cubic_cell_side_angstrom": 15.075, "positions_angstrom": {"Ge": [[11.273, 10.924, 5.426], [2.668, 14.447, 8.192], [13.716, 4.502, 7.718], [0.403, 5.319, 4.426], [14.247, 5.632, 14.015], [12.924, 5.169, 11.369], [5.732, 1.347, 8.015], [0.349, 11.051, 11.294], [9.561, 12.398, 3.261], [11.182, 3.296, 13.997], [13.051, 11.88, 11.339], [10.915, 12.229, 14.702], [14.673, 11.445, 14.719], [12.817, 2.383, 4.938], [1.925, 11.512, 6.279], [3.692, 9.188, 4.148], [9.428, 0.193, 13.856], [10.598, 11.416, 9.427], [5.966, 0.434, 14.822], [7.678, 3.273, 13.36], [15.028, 0.863, 7.373], [5.412, 4.4, 8.565]], "Se": [[3.647, 7.149, 2.827], [15.057, 2.961, 4.36], [11.677, 0.946, 14.211], [8.537, 1.461, 12.058], [8.325, 12.116, 9.752], [5.773, 14.297, 12.81], [14.207, 6.727, 2.949], [4.418, 14.768, 1.412], [9.415, 13.006, 13.063], [10.042, 10.079, 3.558], [11.805, 3.851, 6.509], [3.552, 12.269, 7.853], [2.051, 0.543, 6.2], [12.686, 6.049, 9.219], [9.166, 3.867, 0.043], [2.303, 9.162, 6.099], [11.048, 3.778, 11.654], [4.584, 3.081, 6.769], [5.996, 9.414, 4.693], [7.236, 12.86, 2.958], [13.02, 7.177, 12.636], [1.263, 13.034, 0.254], [12.62, 4.564, 0.357], [0.468, 14.368, 9.15], [14.916, 4.148, 12.249], [8.113, 0.23, 0.752], [12.091, 13.296, 9.669], [0.42, 9.471, 9.49], [10.478, 13.185, 5.337], [13.228, 0.245, 5.983], [3.832, 4.795, 10.311], [0.41, 9.744, 13.279], [11.436, 10.157, 11.297], [6.982, 2.844, 9.415], [6.339, 6.526, 8.015], [11.03, 13.478, 1.654], [13.069, 12.973, 13.608], [5.506, 2.677, 14.148], [14.865, 2.746, 8.832], [4.157, 0.481, 9.633]], "Te": [[12.21, 7.293, 4.439], [6.564, 5.268, 1.532], [2.631, 10.767, 2.399], [13.338, 10.195, 1.503], [5.483, 11.857, 13.687], [10.115, 5.65, 3.485], [3.009, 5.073, 4.186], [3.784, 7.351, 10.207], [14.511, 1.651, 0.58], [1.062, 7.372, 10.801], [7.23, 14.679, 6.951], [3.292, 5.738, 14.213], [6.851, 1.986, 3.579], [4.419, 8.137, 13.509], [13.788, 10.334, 5.0], [7.461, 9.793, 10.256], [8.962, 7.306, 5.346], [11.25, 9.671, 14.861], [5.391, 9.174, 0.87], [2.245, 12.91, 4.113], [14.573, 11.894, 7.197], [2.035, 2.45, 15.046], [11.221, 1.951, 3.002], [6.416, 4.596, 4.263], [8.096, 9.157, 12.914], [9.063, 1.187, 4.993], [9.458, 6.816, 12.322], [0.2, 6.31, 6.802], [6.371, 11.93, 5.169], [3.498, 1.961, 2.226], [1.039, 6.605, 0.455], [7.166, 5.341, 11.864], [15.042, 14.438, 1.951], [8.779, 5.793, 7.663], [10.686, 9.579, 7.584], [2.136, 12.918, 11.597], [4.391, 11.321, 11.217], [7.741, 7.706, 1.275]]}}, "run_times": ["melt and quench on a learned NEP in LAMMPS, and an anneal on PET-MAD-S 1.6, 6 runs (100 atoms): 966 to 1,017 s each on 4 vCPUs (AMD EPYC).", "r²SCAN+rVV10 relaxation in VASP, 6 runs (100 atoms): 871 to 1,940 s each on 16 vCPUs (AMD EPYC, Intel Xeon).", "r²SCAN response to a field in VASP, 3 runs (100 atoms): 2,107 to 3,896 s each on 16 vCPUs (AMD EPYC).", "r²SCAN+rVV10 force constants in VASP, 3 runs (100 atoms): 523 to 1,070 s each on 16 vCPUs (AMD EPYC).", "r²SCAN+rVV10 elastic constants in VASP, 6 runs (100 atoms): 770 to 1,974 s each on 16 vCPUs (AMD EPYC, Intel Xeon).", "HSE06 levels in VASP, 4 runs (100 atoms): 160 to 457 s each on 16 vCPUs (AMD EPYC, Intel Xeon).", "r²SCAN optical spectrum in VASP, 4 runs (100 atoms): 607 to 974 s each on 16 vCPUs (AMD EPYC, Intel Xeon).", "r²SCAN response to a field in VASP, with no result: 5,461 s on 16 vCPUs (AMD EPYC)."]}